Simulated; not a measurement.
{"formula": "Ag5SbS6", "space_group": "C2/m", "property": "band gap", "method": {"name": "HSE06, without phonons or spin–orbit coupling, but for the values that name the coupling", "program": "dft", "known_error": "In our tests HSE06 closed several narrow gaps, of up to 0.3 eV, and an optical one of 0.75 eV. A zero can also be false where the real crystal has a lower symmetry."}, "notes": ["The calculation keeps the crystal's symmetry, so it could miss a gap that needs orbitals or charges to order, or atoms to pair."], "structure": {"cell": {"a": 6.713, "b": 11.252, "c": 6.615, "beta": 111.4}, "sites": [["Ag", "2a", 0, 0, 0], ["Ag", "4g", 0, 0.3451, 0], ["Ag", "4h", 0, 0.1724, 0.5], ["Sb", "2d", 0, 0.5, 0.5], ["S", "4i", 0.2422, 0, 0.7059], ["S", "8j", 0.2201, 0.3412, 0.7596]], "relaxed_in": "r²SCAN", "starting_structure": "a calculated one from the Alexandria database"}, "values": {"band_gap_eV": 0.0, "band_gap_with_spin_orbit_eV": 0.0}, "ground_state": {"method": "r²SCAN", "program": "dft", "energy_above_hull_meV_per_atom": 38, "band_gap_eV": 0.0, "band_gap_with_spin_orbit_eV": 0.0, "magnetic_order": "none"}, "notes_on_the_results": {"notes": ["When HSE06 is made self-consistent with spin–orbit coupling, there is still no gap."]}, "run_times": {"this_property": ["HSE06 single point with band energies (12 atoms, 4×4×4 k-mesh, bands at 10 k-points): 28 s on 16 vCPUs (AMD EPYC).", "HSE06 single point (12 atoms, 4×4×4 k-mesh): 19 s on 16 vCPUs (AMD EPYC).", "r²SCAN+SOC single point with band energies (12 atoms, 5×5×5 k-mesh, with a search for the band edges over many further k-points): 30 s on 16 vCPUs (AMD EPYC).", "HSE06+SOC single point with band energies (12 atoms, 4×4×4 k-mesh, bands at 3 k-points): 3.5 min on 32 vCPUs (Intel Xeon).", "Together these used 2.2 vCPU-hours."]}}